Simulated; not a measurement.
{"formula": "PdZn2", "space_group": "C2/c", "property": "orbital make-up of the electronic states", "method": {"name": "r²SCAN, with Löwdin's projections of the states", "program": "our DFT code", "known_error": "In our tests on 61 crystals, our DFT code and VASP agreed within 0.05 eV on a centre and 1 point on a share nine times in ten, but another choice of orbitals often changes a share by 10 to 60% of itself, and typically moves a centre by 0.1 eV, or by 0.3 for an early metal's d and 0.7 for a metal's p."}, "notes": ["Our DFT code projects the states on free atoms' orbitals, made orthogonal by Löwdin's method, and our own script averages over energy, so counts and shares are approximate.", "A shell's centre is the mean energy of the middle 80% of its filled states, over all its element's atoms, and its marks are the means around their 10% and 90% points. Its count includes its share of the bonds, so a formally empty shell has one too.", "In our tests against measurement (in arXiv:1505.05245 and arXiv:2007.11150), r²SCAN put the d states of Zn and Cd 1.6 to 3.2 eV too high.", "Energies are from the Fermi level, and states are counted down to −12 eV, or −17 for Zn 3d. A shell may have gaps between its marks, so its centre is a mean and needn't be a level. Weight in a distant band can pull a mark far out, and the centre too.", "Densities of states are of both spins, and are converged to about 5%, except beside narrow peaks and in dips. Those at the Fermi level are averaged over about 0.1 eV, so beside a steep edge they take in its tail."], "caution": "Some of these results are doubtful; see the notes after them.", "structure": {"cell": {"a": 7.919, "b": 4.741, "c": 5.888, "beta": 130.59}, "sites": [["Pd", "4e", 0, 0.1211, 0.25], ["Zn", "8f", 0.1677, 0.3792, 0.7492]], "relaxed_in": "r²SCAN", "starting_structure": "a calculated one from the Alexandria database"}, "values": {"filled_shells": {"Pd 4d": {"electrons_per_atom": 9.6, "centre_eV": -3.56, "lower_mark_eV": -5.8, "upper_mark_eV": -2.3}, "Zn 3d": {"electrons_per_atom": 10.0, "centre_eV": -7.76, "lower_mark_eV": -8.3, "upper_mark_eV": -7.1}}, "states_at_the_fermi_level_per_eV_per_atom": 0.25, "mean_states_per_eV_per_atom_in_ranges_from_the_fermi_level": {"−1.5 to 0 eV": 0.25, "−0.3 to 0 eV": 0.19, "0 to 0.3 eV": 0.29, "0 to 1.5 eV": 0.26}, "shares_at_the_fermi_level_percent": {"Pd 4d": 20, "Zn 3d": 1, "the rest": 79}, "states_at_the_fermi_level_per_eV_per_atom_of_its_element": {"Pd 4d": 0.15, "Zn 3d": 0.005}}, "ground_state": {"method": "r²SCAN", "program": "our DFT code", "energy_above_hull_meV_per_atom": 6, "magnetic_order": "none"}, "repeats": [{"of": "the analysis of the shells", "report": ["Our own script projected VASP's r²SCAN states of our DFT code's structure on free atoms' orbitals, made orthogonal by Löwdin's method, so counts and shares are approximate.", "Filled states per atom, of the shells that this analysis covers, with their centre, and in brackets their mean energies around the 10% and the 90% mark: Pd 4d, 9.6 electrons at −3.56 eV (−5.73 to −2.33); Zn 3d, 10.0 electrons at −7.78 eV (−8.30 to −7.13).", "Energies are from the Fermi level, and states are counted down to −12 eV, or −17 for Zn 3d. A shell may have gaps between its marks, and a little weight in a distant band can pull either one far out."]}, {"of": "the analysis of the Fermi level", "report": ["Our own script projected VASP's r²SCAN states of our DFT code's structure on free atoms' orbitals, made orthogonal by Löwdin's method, so counts and shares are approximate.", "States at the Fermi level, per eV and per atom of each element: Pd 4d 0.144 and Zn 3d 0.005. So the states there are 20% Pd 4d, 1% Zn 3d and 79% in other orbitals.", "All the states, of both spins, per eV and atom: 0.245 at the Fermi level. Below it they average 0.183 over 0.3 eV and 0.250 over 1.5 eV, and above it 0.300 and 0.257.", "Within 1.5 eV of the Fermi level, and averaged over about 0.1 eV, that density is highest (0.38) at the lower end of that range. It is lowest (0.17) at −0.35 eV."]}], "notes_on_the_results": {"notes": ["Within 1.5 eV of the Fermi level the density of states, per eV and atom and averaged over about 0.1 eV, is highest (0.38) at the lower end of that range. Within 1.5 eV of the Fermi level it is lowest (0.17) at −0.35 eV.", "The rest of the states lies in shells that aren't named, such as most elements' outer s, or in no orbital, as between the atoms. At the Fermi level it is so large that the named shells are a poor description. Most metals' empty p shells aren't projected on, so their neighbours' counts and shares take in part of that weight."]}, "run_times": {"this_property": ["Our DFT code, r²SCAN single point with density of states (6 atoms, 10×10×10 k-mesh, 18×18×18 k-mesh for the density of states): 35 s on 16 vCPUs (Intel Xeon)."]}}